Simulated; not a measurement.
{"formula": "TiTe", "space_group": "P6_3/mmc", "property": "Bader charges", "method": {"name": "r²SCAN, with Bader's analysis of the density", "program": "our DFT code", "known_error": "In our tests on over 100 crystals, our DFT code's and VASP's mean charges of an element differed by 0.01 e in the median, and by about 0.3 e at most, in perchlorates, where our DFT code's match a calculation with all the electrons."}, "notes": ["A Bader charge is not an oxidation state: in a salt it's usually smaller, and in an alloy it also counts how the atoms share the space.", "Our own script averages the atoms' charges, and gives any maximum of the density on a bond between two like atoms of a non-metal or metalloid to those atoms.", "Electrons between the atoms, as in an electride, count as an atom's unless the density has a maximum there.", "The values leave out spin–orbit coupling.", "The remaining notes are on the crystal's structure and ground state.", "A real form can lie above another if it is made at high pressure or temperature. DFT can also misrank two forms, as r²SCAN puts rutile above anatase, and hcp Co above bcc."], "caution": "The crystal's structure or ground state is in some doubt; see the notes after the results.", "structure": {"cell": {"a": 3.929, "c": 6.933}, "sites": [["Ti", "2a", 0, 0, 0], ["Te", "2c", "1/3", "2/3", 0.25]], "relaxed_in": "r²SCAN", "starting_structure": "a measured one from the Crystallography Open Database"}, "values": {"mean_charges_e": {"Ti": 1.25, "Te": -1.25}, "mean_basin_volumes_Å3": {"Ti": 12.7, "Te": 33.6}}, "ground_state": {"method": "r²SCAN", "program": "our DFT code", "energy_above_hull_meV_per_atom": 57, "magnetic_order": "antiferromagnetic", "kind_of_order_is_decided_in_this_method": false}, "notes_on_the_results": {"notes": ["The remaining notes are on the crystal's structure and ground state.", "Its volume ends 13% larger and its cell's c ends 8% longer than in the measured structure from which it began, which is beyond the usual error.", "Another structure of this formula, one built by analogy with a form of ZrTe, in space group Pnma, lies 15 meV per atom below the crystal.", "The magnetic order is undecided, since the states that were compared may fill their orbitals differently. Only some starts reach its moments, and DFT often gives such a metal moments that the real one lacks, so this one's may not be real.", "In its magnetic order, a distortion strains the crystal by up to 0.6%, which is averaged out in the structure that is given."]}, "run_times": {"this_property": ["Our DFT code, r²SCAN single point with Bader charges (8 atoms, 2,000 k-points, spin-polarised): 39 s on 16 vCPUs (AMD EPYC)."]}}